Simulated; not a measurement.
{"formula": "Na2AgNpO6", "space_group": "C2/m", "property": "effective masses", "method": {"name": "r²SCAN without spin–orbit coupling or phonons, as the bare bands' conductivity masses, averaged over each edge's carriers at 300 K", "program": "The DFT code and BoltzTraP2 26.3.1", "known_error": "We have no test on f bands, whose masses depend strongly on the functional."}, "notes": ["A carrier's mass is the harmonic mean over directions.", "The distance to the next band is the least at one k-point, among the states within 0.1 eV of the edge.", "In reality an actinide's 5f bands are much changed by spin–orbit coupling and by correlation, which are left out, so the figures for any edge that is made of them are only a rough guide.", "Coordinates of k are in the reciprocal axes of the conventional cell.", "The remaining notes are on the crystal's structure and ground state.", "Where empty 5f levels set the gap, that in r²SCAN can be far narrower than a hybrid functional's, and we haven't tested it against measurement.", "With spin–orbit coupling a gap in r²SCAN is usually too narrow, so it needn't be nearer the real one than the gap without."], "caution": "Some of these results are doubtful; see the notes after them.", "values": {"electron_mass_mₑ": 1.5, "electron_masses_by_direction_mₑ": {"along b": 0.94, "along c": 1.1, "normal to the bc plane": 28}, "electron_density_of_states_mass_mₑ": 2.7, "effective_density_of_conduction_states_at_300_K_per_cm3": 1.1e+20, "conduction_bottom_at": "zone-boundary point k = (1, 0, −0.5)", "distance_to_the_next_conduction_band_eV": 0.38, "hole_mass_mₑ": 2.6, "hole_masses_by_direction_mₑ": {"along b": 1.6, "along c": 2.2, "normal to the bc plane": 16}, "hole_density_of_states_mass_mₑ": 4.9, "effective_density_of_valence_states_at_300_K_per_cm3": 2.7e+20, "valence_top_at": "zone-boundary point k = (0.5, 0.5, 0)", "distance_to_the_next_valence_band_eV": 0.11}, "structure": {"cell": {"a": 10.842, "b": 5.625, "c": 5.19, "beta": 118.31}, "sites": [["Na", "4i", 0.2471, 0, 0.8071], ["Ag", "2a", 0, 0, 0], ["Np", "2d", 0, 0.5, 0.5], ["O", "4i", 0.3229, 0, 0.4637], ["O", "8j", 0.0753, 0.2418, 0.8323]], "relaxed_in": "r²SCAN", "starting_structure": "a calculated one from the Alexandria database"}, "ground_state": {"method": "r²SCAN", "program": "dft", "energy_above_hull_meV_per_atom": 65, "magnetic_order": "none"}, "notes_on_the_results": {"notes": ["The gap of these bands, 0.71 eV, is well under HSE06's with spin–orbit coupling, 1.71, so their edges may be other states than the real ones, or have other shapes."]}, "run_times": {"this_property": ["r²SCAN single point with band energies, 5 runs (10 atoms, 162 k-points): from 11 s (bands at 112 k-points) to 18 s (bands at 320 k-points) on 16 vCPUs, summing to 79 s.", "BoltzTraP2, band interpolation and Boltzmann transport (10 atoms, 5 bands, 629 irreducible k-points): 11 s on 4 vCPUs (AMD EPYC).", "Together these used 22 vCPU-minutes."]}}